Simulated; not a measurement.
{"formula": "Bi2Te2S", "space_group": "P2_1/m", "property": "Bader charges", "method": {"name": "r²SCAN+rVV10, with Bader's analysis of the density", "program": "our DFT code", "known_error": "In our tests on over 100 crystals, our DFT code's and VASP's mean charges of an element differed by 0.01 e in the median, and by about 0.3 e at most, in perchlorates, where our DFT code's match a calculation with all the electrons."}, "notes": ["Sites are numbered by element in the order of the structure's list, and are given only where an element's atoms differ by 0.05 e or more.", "A Bader charge is not an oxidation state: in a salt it's usually smaller, and in an alloy it also counts how the atoms share the space.", "Our own script averages the atoms' charges, and gives any maximum of the density on a bond between two like atoms of a non-metal or metalloid to those atoms.", "The values leave out spin–orbit coupling.", "The remaining notes are on the crystal's structure and ground state.", "The ground state's two gaps alone don't show whether spin–orbit coupling has inverted the bands.", "Without spin–orbit coupling, the gap in r²SCAN+rVV10 of a compound of Pb, Bi or Po can be far wider than the real one, as it is in PbTe and Bi₂Te₃.", "With spin–orbit coupling a gap in r²SCAN+rVV10 is usually too narrow, unless the bands are inverted, so it needn't be nearer the real one than the gap without."], "values": {"mean_charges_e": {"Bi": 0.98, "Te": -0.57, "S": -0.82}, "charges_of_unlike_sites_e": {"Bi1": 1.18, "Bi2": 0.79, "Te1": -0.49, "Te2": -0.65}, "mean_basin_volumes_Å3": {"Bi": 26.2, "Te": 39.5, "S": 30.7}}, "structure": {"cell": {"a": 6.237, "b": 4.355, "c": 12.187, "beta": 101.94}, "sites": [["Bi", "2e", 0.0998, 0.25, 0.1448], ["Bi", "2e", 0.2817, 0.25, 0.5925], ["Te", "2e", 0.6317, 0.25, 0.2312], ["Te", "2e", 0.8039, 0.25, 0.6124], ["S", "2e", 0.7722, 0.25, 0.9571]], "relaxed_in": "r²SCAN+rVV10", "starting_structure": "a calculated one from the Alexandria database"}, "ground_state": {"method": "r²SCAN+rVV10", "program": "our DFT code", "energy_above_hull_meV_per_atom": 95, "magnetic_order": "none"}, "notes_on_the_results": {"notes": ["The remaining notes are on the crystal's structure and ground state.", "Started from a learned potential's guess instead, DFT relaxes the crystal into another form, with space group P2_1/m and 34.35 Å³ per atom, which is 41 meV per atom lower.", "The crystal lies 95 meV per atom above another structure of this formula, a measured one (COD 9012420) in space group R-3m."]}, "run_times": {"this_property": ["Our DFT code, r²SCAN+rVV10 single point with Bader charges (10 atoms, 120 k-points): 14 s on 16 vCPUs (AMD EPYC)."]}}